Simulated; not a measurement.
{"formula": "Lu2Ge2O7", "space_group": "P4_12_12", "property": "infrared spectrum", "method": {"name": "r²SCAN, from the harmonic vibrations at Γ and the Born charges", "program": "dft", "known_error": "In our tests of r²SCAN on 200 measured infrared and Raman lines of 41 crystals, half of the frequencies were within 1.6% and nine in ten within 7%, soft ones worst, but no intensity was compared with a measurement."}, "notes": ["By symmetry, the optical modes are 16A1 + 17B1 + 16B2, seen in Raman spectra alone; 16A2, seen in infrared spectra alone; and 32E, seen in both Raman and infrared spectra.", "Only a few kinds of bond are examined in naming a mode's motion, so it may also stretch others.", "The lines are at their harmonic, transverse frequencies. Stability away from Γ wasn't calculated. Intensities are areas, averaged over directions and for a mole of the formula as it's written. A relative one has the largest as 100, and is null where symmetry forbids the line. Brackets give the direction of the field that is absorbed. Only the main shares of the kinetic energy are given.", "The remaining notes are on the crystal's structure and ground state.", "A real form can lie above another if it is made at high pressure or temperature. DFT can also misrank two forms, as r²SCAN puts rutile above anatase, and hcp Co above bcc.", "The gap in r²SCAN is typically 20 to 30% too narrow, by our tests."], "values": {"infrared_active_lines": 48, "strongest_line_cm-1": 683, "its_intensity_km_per_mol": 1645, "total_intensity_km_per_mol": 7415, "highest_polar_longitudinal_frequency_cm-1": 912, "lines": [{"frequency_cm-1": 59, "symmetry": "A2 (∥ c)", "relative_intensity": 0, "raman_active": false, "kinetic_energy": "Lu 68%, Ge 18%"}, {"frequency_cm-1": 60, "symmetry": "B1", "relative_intensity": null, "raman_active": true, "kinetic_energy": "Lu 68%, Ge 18%"}, {"frequency_cm-1": 67, "symmetry": "B2", "relative_intensity": null, "raman_active": true, "kinetic_energy": "Lu 71%, Ge 18%"}, {"frequency_cm-1": 67, "symmetry": "A1", "relative_intensity": null, "raman_active": true, "kinetic_energy": "Lu 66%, Ge 21%"}, {"frequency_cm-1": 80, "symmetry": "E (⊥ c)", "relative_intensity": 0, "raman_active": true, "kinetic_energy": "Lu 69%, Ge 18%"}, {"frequency_cm-1": 93, "symmetry": "B1", "relative_intensity": null, "raman_active": true, "kinetic_energy": "Lu 74%, O 19%"}, {"frequency_cm-1": 96, "symmetry": "E (⊥ c)", "relative_intensity": 0, "raman_active": true, "kinetic_energy": "Lu 58%, Ge 26%, O 16%"}, {"frequency_cm-1": 101, "symmetry": "A1", "relative_intensity": null, "raman_active": true, "kinetic_energy": "Lu 92%"}, {"frequency_cm-1": 103, "symmetry": "E (⊥ c)", "relative_intensity": 0, "raman_active": true, "kinetic_energy": "Lu 73%, Ge 16%"}, {"frequency_cm-1": 110, "symmetry": "E (⊥ c)", "relative_intensity": 0, "raman_active": true, "kinetic_energy": "Lu 86%"}, {"frequency_cm-1": 115, "symmetry": "B2", "relative_intensity": null, "raman_active": true, "kinetic_energy": "Lu 57%, Ge 27%, O 16%"}, {"frequency_cm-1": 116, "symmetry": "A1", "relative_intensity": null, "raman_active": true, "kinetic_energy": "Lu 90%"}, {"frequency_cm-1": 116, "symmetry": "A2 (∥ c)", "relative_intensity": 1, "raman_active": false, "kinetic_energy": "Lu 73%, Ge 18%"}, {"frequency_cm-1": 116, "symmetry": "B1", "relative_intensity": null, "raman_active": true, "kinetic_energy": "Lu 58%, Ge 25%, O 18%"}, {"frequency_cm-1": 133, "symmetry": "E (⊥ c)", "relative_intensity": 0, "raman_active": true, "kinetic_energy": "Lu 71%, Ge 17%"}, {"frequency_cm-1": 133, "symmetry": "A2 (∥ c)", "relative_intensity": 1, "raman_active": false, "kinetic_energy": "O 94%", "motion": "bends Ge₂O₇ groups"}, {"frequency_cm-1": 141, "symmetry": "E (⊥ c)", "relative_intensity": 4, "raman_active": true, "kinetic_energy": "O 73%", "motion": "bends Ge₂O₇ groups"}, {"frequency_cm-1": 144, "symmetry": "B1", "relative_intensity": null, "raman_active": true, "kinetic_energy": "Ge 68%, O 31%", "motion": "shifts Ge₂O₇ groups"}, {"frequency_cm-1": 148, "symmetry": "E (⊥ c)", "relative_intensity": 0, "raman_active": true, "kinetic_energy": "Lu 39%, Ge 34%, O 28%"}, {"frequency_cm-1": 153, "symmetry": "B2", "relative_intensity": null, "raman_active": true, "kinetic_energy": "Lu 76%"}, {"frequency_cm-1": 156, "symmetry": "A2 (∥ c)", "relative_intensity": 2, "raman_active": false, "kinetic_energy": "Ge 48%, O 36%, Lu 16%"}, {"frequency_cm-1": 163, "symmetry": "B1", "relative_intensity": null, "raman_active": true, "kinetic_energy": "Lu 60%, O 36%"}, {"frequency_cm-1": 167, "symmetry": "A1", "relative_intensity": null, "raman_active": true, "kinetic_energy": "O 68%, Ge 31%", "motion": "bends Ge₂O₇ groups"}, {"frequency_cm-1": 169, "symmetry": "E (⊥ c)", "relative_intensity": 4, "raman_active": true, "kinetic_energy": "O 66%, Ge 18%, Lu 16%"}, {"frequency_cm-1": 170, "symmetry": "A2 (∥ c)", "relative_intensity": 0, "raman_active": false, "kinetic_energy": "O 43%, Ge 37%, Lu 20%"}, {"frequency_cm-1": 179, "symmetry": "B2", "relative_intensity": null, "raman_active": true, "kinetic_energy": "O 57%, Lu 26%, Ge 17%"}, {"frequency_cm-1": 187, "symmetry": "E (⊥ c)", "relative_intensity": 12, "raman_active": true, "kinetic_energy": "Ge 38%, O 34%, Lu 29%"}, {"frequency_cm-1": 189, "symmetry": "B2", "relative_intensity": null, "raman_active": true, "kinetic_energy": "O 54%, Ge 32%", "motion": "bends Ge₂O₇ groups"}, {"frequency_cm-1": 198, "symmetry": "A1", "relative_intensity": null, "raman_active": true, "kinetic_energy": "O 47%, Ge 27%, Lu 26%"}, {"frequency_cm-1": 201, "symmetry": "B1", "relative_intensity": null, "raman_active": true, "kinetic_energy": "O 75%, Ge 16%"}, {"frequency_cm-1": 204, "symmetry": "A2 (∥ c)", "relative_intensity": 24, "raman_active": false, "kinetic_energy": "O 80%", "motion": "bends Ge₂O₇ groups"}, {"frequency_cm-1": 206, "symmetry": "E (⊥ c)", "relative_intensity": 0, "raman_active": true, "kinetic_energy": "O 68%, Ge 18%"}, {"frequency_cm-1": 220, "symmetry": "B1", "relative_intensity": null, "raman_active": true, "kinetic_energy": "O 96%", "motion": "bends Ge₂O₇ groups"}, {"frequency_cm-1": 225, "symmetry": "B1", "relative_intensity": null, "raman_active": true, "kinetic_energy": "O 47%, Ge 39%"}, {"frequency_cm-1": 231, "symmetry": "A2 (∥ c)", "relative_intensity": 0, "raman_active": false, "kinetic_energy": "O 45%, Lu 29%, Ge 27%"}, {"frequency_cm-1": 232, "symmetry": "E (⊥ c)", "relative_intensity": 14, "raman_active": true, "kinetic_energy": "O 60%, Ge 26%", "motion": "bends Ge₂O₇ groups"}, {"frequency_cm-1": 233, "symmetry": "B2", "relative_intensity": null, "raman_active": true, "kinetic_energy": "O 42%, Ge 29%, Lu 28%", "motion": "stretches Lu–O"}, {"frequency_cm-1": 242, "symmetry": "A1", "relative_intensity": null, "raman_active": true, "kinetic_energy": "Ge 58%, O 30%"}, {"frequency_cm-1": 247, "symmetry": "E (⊥ c)", "relative_intensity": 0, "raman_active": true, "kinetic_energy": "O 58%, Ge 36%"}, {"frequency_cm-1": 252, "symmetry": "E (⊥ c)", "relative_intensity": 2, "raman_active": true, "kinetic_energy": "O 52%, Ge 34%"}, {"frequency_cm-1": 255, "symmetry": "A1", "relative_intensity": null, "raman_active": true, "kinetic_energy": "O 63%, Ge 30%", "motion": "bends Ge₂O₇ groups"}, {"frequency_cm-1": 260, "symmetry": "B1", "relative_intensity": null, "raman_active": true, "kinetic_energy": "O 59%, Ge 37%", "motion": "bends Ge₂O₇ groups"}, {"frequency_cm-1": 261, "symmetry": "B2", "relative_intensity": null, "raman_active": true, "kinetic_energy": "O 48%, Ge 31%, Lu 20%", "motion": "bends Ge₂O₇ groups"}, {"frequency_cm-1": 268, "symmetry": "E (⊥ c)", "relative_intensity": 6, "raman_active": true, "kinetic_energy": "O 65%, Ge 29%", "motion": "bends Ge₂O₇ groups"}, {"frequency_cm-1": 276, "symmetry": "E (⊥ c)", "relative_intensity": 2, "raman_active": true, "kinetic_energy": "O 63%, Ge 26%", "motion": "bends Ge₂O₇ groups"}, {"frequency_cm-1": 280, "symmetry": "E (⊥ c)", "relative_intensity": 25, "raman_active": true, "kinetic_energy": "O 79%", "motion": "bends Ge₂O₇ groups"}, {"frequency_cm-1": 288, "symmetry": "A1", "relative_intensity": null, "raman_active": true, "kinetic_energy": "O 87%", "motion": "bends Ge₂O₇ groups"}, {"frequency_cm-1": 293, "symmetry": "A2 (∥ c)", "relative_intensity": 0, "raman_active": false, "kinetic_energy": "O 52%, Ge 34%"}, {"frequency_cm-1": 297, "symmetry": "B1", "relative_intensity": null, "raman_active": true, "kinetic_energy": "O 67%, Ge 25%", "motion": "stretches Lu–O"}, {"frequency_cm-1": 312, "symmetry": "B2", "relative_intensity": null, "raman_active": true, "kinetic_energy": "O 81%, Ge 18%", "motion": "bends Ge₂O₇ groups"}, {"frequency_cm-1": 316, "symmetry": "E (⊥ c)", "relative_intensity": 6, "raman_active": true, "kinetic_energy": "O 66%, Ge 31%", "motion": "bends Ge₂O₇ groups"}, {"frequency_cm-1": 333, "symmetry": "A1", "relative_intensity": null, "raman_active": true, "kinetic_energy": "O 69%, Ge 31%", "motion": "bends Ge₂O₇ groups"}, {"frequency_cm-1": 349, "symmetry": "E (⊥ c)", "relative_intensity": 6, "raman_active": true, "kinetic_energy": "O 72%, Ge 26%", "motion": "bends Ge₂O₇ groups"}, {"frequency_cm-1": 353, "symmetry": "A2 (∥ c)", "relative_intensity": 20, "raman_active": false, "kinetic_energy": "O 79%, Ge 17%", "motion": "bends Ge₂O₇ groups"}, {"frequency_cm-1": 360, "symmetry": "B2", "relative_intensity": null, "raman_active": true, "kinetic_energy": "O 71%, Ge 26%", "motion": "bends Ge₂O₇ groups"}, {"frequency_cm-1": 371, "symmetry": "B1", "relative_intensity": null, "raman_active": true, "kinetic_energy": "O 95%", "motion": "bends Ge₂O₇ groups"}, {"frequency_cm-1": 382, "symmetry": "A2 (∥ c)", "relative_intensity": 28, "raman_active": false, "kinetic_energy": "O 84%", "motion": "bends Ge₂O₇ groups"}, {"frequency_cm-1": 383, "symmetry": "A1", "relative_intensity": null, "raman_active": true, "kinetic_energy": "O 87%", "motion": "bends Ge₂O₇ groups"}, {"frequency_cm-1": 388, "symmetry": "B2", "relative_intensity": null, "raman_active": true, "kinetic_energy": "O 82%, Ge 17%", "motion": "bends Ge₂O₇ groups"}, {"frequency_cm-1": 395, "symmetry": "E (⊥ c)", "relative_intensity": 1, "raman_active": true, "kinetic_energy": "O 88%", "motion": "bends Ge₂O₇ groups"}, {"frequency_cm-1": 406, "symmetry": "E (⊥ c)", "relative_intensity": 17, "raman_active": true, "kinetic_energy": "O 86%", "motion": "bends Ge₂O₇ groups"}, {"frequency_cm-1": 427, "symmetry": "A2 (∥ c)", "relative_intensity": 3, "raman_active": false, "kinetic_energy": "O 83%, Ge 17%", "motion": "bends Ge₂O₇ groups"}, {"frequency_cm-1": 429, "symmetry": "E (⊥ c)", "relative_intensity": 0, "raman_active": true, "kinetic_energy": "O 92%", "motion": "bends Ge₂O₇ groups"}, {"frequency_cm-1": 441, "symmetry": "A1", "relative_intensity": null, "raman_active": true, "kinetic_energy": "O 95%", "motion": "bends Ge₂O₇ groups"}, {"frequency_cm-1": 443, "symmetry": "B2", "relative_intensity": null, "raman_active": true, "kinetic_energy": "O 93%", "motion": "bends Ge₂O₇ groups"}, {"frequency_cm-1": 451, "symmetry": "B1", "relative_intensity": null, "raman_active": true, "kinetic_energy": "O 86%", "motion": "bends Ge₂O₇ groups"}, {"frequency_cm-1": 456, "symmetry": "A1", "relative_intensity": null, "raman_active": true, "kinetic_energy": "O 92%", "motion": "bends Ge₂O₇ groups"}, {"frequency_cm-1": 459, "symmetry": "E (⊥ c)", "relative_intensity": 7, "raman_active": true, "kinetic_energy": "O 88%", "motion": "bends Ge₂O₇ groups"}, {"frequency_cm-1": 466, "symmetry": "A2 (∥ c)", "relative_intensity": 17, "raman_active": false, "kinetic_energy": "O 98%", "motion": "bends Ge₂O₇ groups"}, {"frequency_cm-1": 483, "symmetry": "E (⊥ c)", "relative_intensity": 2, "raman_active": true, "kinetic_energy": "O 83%, Ge 16%", "motion": "bends Ge₂O₇ groups"}, {"frequency_cm-1": 486, "symmetry": "E (⊥ c)", "relative_intensity": 13, "raman_active": true, "kinetic_energy": "O 93%", "motion": "bends Ge₂O₇ groups"}, {"frequency_cm-1": 489, "symmetry": "B1", "relative_intensity": null, "raman_active": true, "kinetic_energy": "O 96%", "motion": "bends Ge₂O₇ groups"}, {"frequency_cm-1": 512, "symmetry": "B2", "relative_intensity": null, "raman_active": true, "kinetic_energy": "O 78%, Ge 21%", "motion": "bends Ge₂O₇ groups"}, {"frequency_cm-1": 526, "symmetry": "A1", "relative_intensity": null, "raman_active": true, "kinetic_energy": "O 71%, Ge 28%"}, {"frequency_cm-1": 535, "symmetry": "E (⊥ c)", "relative_intensity": 25, "raman_active": true, "kinetic_energy": "O 83%, Ge 16%", "motion": "bends Ge₂O₇ groups"}, {"frequency_cm-1": 540, "symmetry": "B2", "relative_intensity": null, "raman_active": true, "kinetic_energy": "O 83%, Ge 16%", "motion": "stretches Lu–O"}, {"frequency_cm-1": 674, "symmetry": "A1", "relative_intensity": null, "raman_active": true, "kinetic_energy": "O 87%", "motion": "stretches Ge–O antisymmetrically"}, {"frequency_cm-1": 683, "symmetry": "B1", "relative_intensity": null, "raman_active": true, "kinetic_energy": "O 87%", "motion": "stretches Ge–O antisymmetrically"}, {"frequency_cm-1": 683, "symmetry": "E (⊥ c)", "relative_intensity": 100, "raman_active": true, "kinetic_energy": "O 87%", "motion": "stretches Ge–O antisymmetrically"}, {"frequency_cm-1": 708, "symmetry": "B2", "relative_intensity": null, "raman_active": true, "kinetic_energy": "O 87%", "motion": "stretches Ge–O antisymmetrically"}, {"frequency_cm-1": 708, "symmetry": "A2 (∥ c)", "relative_intensity": 23, "raman_active": false, "kinetic_energy": "O 89%", "motion": "stretches Ge–O"}, {"frequency_cm-1": 712, "symmetry": "E (⊥ c)", "relative_intensity": 0, "raman_active": true, "kinetic_energy": "O 87%", "motion": "stretches Ge–O antisymmetrically"}, {"frequency_cm-1": 750, "symmetry": "B1", "relative_intensity": null, "raman_active": true, "kinetic_energy": "O 90%", "motion": "stretches Ge–O"}, {"frequency_cm-1": 767, "symmetry": "A2 (∥ c)", "relative_intensity": 17, "raman_active": false, "kinetic_energy": "O 91%", "motion": "stretches Ge–O"}, {"frequency_cm-1": 775, "symmetry": "E (⊥ c)", "relative_intensity": 0, "raman_active": true, "kinetic_energy": "O 89%", "motion": "stretches Ge–O"}, {"frequency_cm-1": 786, "symmetry": "A1", "relative_intensity": null, "raman_active": true, "kinetic_energy": "O 87%", "motion": "stretches Ge–O antisymmetrically"}, {"frequency_cm-1": 796, "symmetry": "B2", "relative_intensity": null, "raman_active": true, "kinetic_energy": "O 87%", "motion": "stretches Ge–O"}, {"frequency_cm-1": 800, "symmetry": "E (⊥ c)", "relative_intensity": 11, "raman_active": true, "kinetic_energy": "O 91%", "motion": "stretches Ge–O"}, {"frequency_cm-1": 811, "symmetry": "E (⊥ c)", "relative_intensity": 9, "raman_active": true, "kinetic_energy": "O 90%", "motion": "stretches Ge–O"}, {"frequency_cm-1": 825, "symmetry": "B2", "relative_intensity": null, "raman_active": true, "kinetic_energy": "O 94%", "motion": "stretches Ge–O"}, {"frequency_cm-1": 831, "symmetry": "A2 (∥ c)", "relative_intensity": 2, "raman_active": false, "kinetic_energy": "O 86%", "motion": "stretches Ge–O antisymmetrically"}, {"frequency_cm-1": 835, "symmetry": "B1", "relative_intensity": null, "raman_active": true, "kinetic_energy": "O 88%", "motion": "stretches Ge–O"}, {"frequency_cm-1": 846, "symmetry": "A1", "relative_intensity": null, "raman_active": true, "kinetic_energy": "O 94%", "motion": "stretches Ge–O"}, {"frequency_cm-1": 850, "symmetry": "E (⊥ c)", "relative_intensity": 27, "raman_active": true, "kinetic_energy": "O 90%", "motion": "stretches Ge–O"}, {"frequency_cm-1": 882, "symmetry": "A2 (∥ c)", "relative_intensity": 16, "raman_active": false, "kinetic_energy": "O 96%", "motion": "stretches Ge–O antisymmetrically"}, {"frequency_cm-1": 889, "symmetry": "B1", "relative_intensity": null, "raman_active": true, "kinetic_energy": "O 96%", "motion": "stretches Ge–O antisymmetrically"}, {"frequency_cm-1": 901, "symmetry": "E (⊥ c)", "relative_intensity": 0, "raman_active": true, "kinetic_energy": "O 94%", "motion": "stretches Ge–O antisymmetrically"}]}, "structure": {"cell": {"a": 6.726, "c": 12.235}, "sites": [["Lu", "8b", 0.1271, 0.3559, 0.1143], ["Ge", "8b", 0.101, 0.1496, 0.6322], ["O", "4a", 0.8045, 0.8045, 0], ["O", "8b", 0.0362, 0.0783, 0.871], ["O", "8b", 0.0646, 0.6624, 0.1793], ["O", "8b", 0.1429, 0.3216, 0.2938]], "relaxed_in": "r²SCAN", "starting_structure": "a calculated one from the Materials Project"}, "ground_state": {"method": "r²SCAN", "program": "dft", "energy_above_hull_meV_per_atom": 18, "magnetic_order": "none"}, "notes_on_the_results": {"notes": ["The Born charges, as means over directions and each element's atoms, are 3.78 for Lu, 3.45 for Ge and −2.06 for O. A line's dipole needn't follow from the mean Born charges, since their principal values run from −3.13 to −1.18 for O.", "The remaining notes are on the crystal's structure and ground state.", "The crystal lies 18 meV per atom above another structure of this formula, one built by analogy with a form of Ho₂Ge₂O₇, in space group Fd-3m."]}, "run_times": {"this_property": ["r²SCAN DFPT Γ-point phonons, permittivity and Born charges with their ground state (44 atoms, 16 k-points, further k-points of its own for the field's response): 4.6 min on 16 vCPUs (AMD EPYC)."]}}